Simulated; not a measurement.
{"formula": "Cu2TiS3", "space_group": "C2/m", "property": "surface energy and band edges", "of": {"face": "(4 0 -1)", "termination": "CuS, with S at 1.01 Å beneath it as cut"}, "method": {"name": "r²SCAN on a slab, with HSE06 for the band edges that are marked so", "program": "dft", "known_error": "In our tests on ten faces, ionisation energies were on average 0.4 eV off in HSE06 and 0.8 in r²SCAN, and up to 1.1 and 1.7 too low (MgO), and seven faces' affinities 0.3 and 0.4 eV off on average, and up to 0.9 and 1.2; the surface energy is untested."}, "notes": ["The cut isn't flat, but goes round some atoms.", "The slab is bare and stoichiometric. A learned potential (PET-OMat) chose its cut and starting positions, from which r²SCAN relaxed it, with its middle held. A reconstruction may have been missed.", "The remaining notes are on the crystal's structure and ground state.", "r²SCAN puts Cu's and Ag's filled d levels too high, so such a compound's gap is typically 0.6 to 1.1 eV too narrow, and can close."], "values": {"surface_energy_J_per_m2": 0.33, "ionisation_energy_eV": 5.24, "electron_affinity_eV": 4.83, "ionisation_energy_hse06_eV": 5.7, "electron_affinity_hse06_eV": 4.66, "gap_at_face_eV": 0.41, "tensile_surface_stress_averaged_over_directions_N_per_m": 0.2, "outer_atoms_move_out_from_slab_middle_A": {"Cu": -0.22, "S": 0.08}}, "structure": {"cell": {"a": 17.871, "b": 3.605, "c": 6.39, "beta": 93.38}, "sites": [["Cu", "4i", 0.0383, 0, 0.1761], ["Cu", "4i", 0.2952, 0, 0.5455], ["Ti", "4i", 0.3513, 0, 0.946], ["S", "4i", 0.0917, 0, 0.8541], ["S", "4i", 0.2424, 0, 0.2132], ["S", "4i", 0.4179, 0, 0.6464]], "relaxed_in": "r²SCAN", "starting_structure": "a calculated one from the Alexandria database", "slab": {"atoms": 60, "thickness_A": 18.8, "surface_cell": {"a": 3.6, "b": 15.26, "gamma": 83.2}}}, "ground_state": {"method": "r²SCAN", "program": "dft", "energy_above_hull_meV_per_atom": 20, "magnetic_order": "none"}, "notes_on_the_results": {"notes": ["The cut breaks 3.7 Cu–S (2.32 Å) and 3.7 Ti–S (2.66 Å) bonds per nm², besides 1.8 Cu–Cu (2.56 Å) contacts, for the two new faces together."]}, "run_times": {"this_property": ["The learned potential PET-OMat, first guess at the structure, which DFT may not use (12 atoms): 10 s on 4 vCPUs (Intel Xeon).", "The learned potential PET-OMat, screening and relaxations of candidate slabs, 3 runs (at most 128 atoms): from 53 s (1 face) to 5.2 min (14 faces) on 16 vCPUs (AMD EPYC), summing to 7.1 min.", "r²SCAN relaxation in a fixed cell, 6 runs (cell with vacuum): from 18 s (24 atoms, 21 k-points, 4 steps) to 45 s (60 atoms, 14 k-points, 5 steps) on 16 vCPUs (AMD EPYC), summing to 2.8 min.", "r²SCAN single point, 7 runs (cell with vacuum): from 12 s (24 atoms, 24 k-points) to 44 s (60 atoms, 16 k-points) on 16 vCPUs (AMD EPYC), summing to 2.6 min.", "r²SCAN single point, 5 runs: from 22 s (24 atoms, 15 k-points, cell with vacuum) to 30 s (12 atoms, 168 k-points) on 4 vCPUs (AMD EPYC), summing to 2.2 min.", "r²SCAN single point with band energies, 3 runs (cell with vacuum): from 39 s (36 atoms, 40 k-points, bands at 26 k-points) to 85 s (60 atoms, 16 k-points, bands at 24 k-points) on 16 vCPUs (AMD EPYC), summing to 2.9 min.", "r²SCAN single point with band energies, 2 runs (12 atoms, bands at 1 k-point): 14 s (100 k-points) and 17 s (135 k-points) on 4 vCPUs (AMD EPYC).", "HSE06 single point with band energies (12 atoms, 100 k-points, bands at 5 k-points): 24 s on 16 vCPUs (AMD EPYC).", "HSE06 single point, 3 runs (cell with vacuum): from 42 s (24 atoms, 15 k-points) to 2.1 min (36 atoms, 10 k-points) on 16 vCPUs (AMD EPYC), summing to 3.6 min.", "Together these used 5.4 vCPU-hours.", "These runs were for 3 cuts of its faces together."]}}